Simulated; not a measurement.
{"formula": "C4H8Cl3MoO2", "space_group": "P-1", "property": "Bader charges", "method": {"name": "r²SCAN+rVV10, with Bader's analysis of the density", "program": "our DFT code", "known_error": "In our tests on over 100 crystals, our DFT code's and VASP's mean charges of an element differed by 0.01 e in the median, and by about 0.3 e at most, in perchlorates, where our DFT code's match a calculation with all the electrons."}, "notes": ["Sites are numbered by element in the order of the structure's list, and are given only where an element's atoms differ by 0.05 e or more.", "A Bader charge is not an oxidation state: in a salt it's usually smaller, and in an alloy it also counts how the atoms share the space.", "Our own script averages the atoms' charges, and gives any maximum of the density on a bond between two like atoms of a non-metal or metalloid to those atoms.", "The remaining notes are on the crystal's structure and ground state.", "Without a U, the gap in r²SCAN+rVV10 of a compound with moments on an open d shell can be several times too narrow.", "r²SCAN+rVV10 can choose the wrong magnetic order, or give one to a crystal that really has none."], "structure": {"cell": {"a": 6.801, "b": 7.782, "c": 8.532, "alpha": 69.64, "beta": 86.51, "gamma": 86.74}, "sites": [["Mo", "2i", 0.0452, 0.4181, 0.252], ["H", "2i", 0.0234, 0.2014, 0.7063], ["H", "2i", 0.1096, 0.1217, 0.9152], ["H", "2i", 0.3495, 0.1613, 0.5898], ["H", "2i", 0.3547, 0.9747, 0.7807], ["H", "2i", 0.3641, 0.7774, 0.2801], ["H", "2i", 0.4291, 0.4996, 0.6148], ["H", "2i", 0.4394, 0.4835, 0.828], ["H", "2i", 0.4897, 0.8425, 0.0808], ["C", "2i", 0.1478, 0.1943, 0.7834], ["C", "2i", 0.3398, 0.1234, 0.7259], ["C", "2i", 0.4023, 0.4126, 0.7447], ["C", "2i", 0.4926, 0.2213, 0.7847], ["O", "2i", 0.1684, 0.4718, 0.3894], ["O", "2i", 0.1879, 0.3847, 0.7679], ["Cl", "2i", 0.1664, 0.8003, 0.5801], ["Cl", "2i", 0.1761, 0.6379, 0.9959], ["Cl", "2i", 0.2595, 0.1951, 0.206]], "relaxed_in": "r²SCAN+rVV10", "starting_structure": "a measured one from the Crystallography Open Database"}, "values": {"mean_charges_e": {"Mo": 2.27, "H": 0.06, "C": 0.19, "O": -0.91, "Cl": -0.55}, "charges_of_unlike_sites_e": {"H1": 0.08, "H2": 0.06, "H3": 0.04, "H4": 0.06, "H5": 0.06, "H6": 0.06, "H7": 0.08, "H8": 0.02, "C1": 0.36, "C2": 0.02, "C3": 0.37, "C4": 0.02, "O1": -0.74, "O2": -1.08, "Cl1": -0.52, "Cl2": -0.6, "Cl3": -0.55}, "mean_basin_volumes_Å3": {"Mo": 11.3, "H": 6.3, "C": 8.2, "O": 13.0, "Cl": 29.8}}, "ground_state": {"method": "r²SCAN+rVV10", "program": "our DFT code", "energy_above_hull_meV_per_atom": 103, "magnetic_order": "antiferromagnetic"}, "run_times": {"this_property": ["Our DFT code, r²SCAN+rVV10 single point with Bader charges (72 atoms, 48 k-points, spin-polarised): 1.7 min on 16 vCPUs (AMD EPYC)."]}}